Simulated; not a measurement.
{"formula": "CsRbFe2Br8", "space_group": "P-1", "property": "relaxed structure and formation energy", "method": {"name": "r²SCAN+U+rVV10 (U = 2.5 eV on Fe)", "program": "dft", "known_error": "On oxides and halides with a U in our tests, it missed measured formation enthalpies by 0.03 eV per atom and volumes by 2% on average. Its competing phases and elements may have used any of our builds. Put on one zero, their energies agreed within 0.13 meV per atom in nine of ten, but about one magnetic run in fifty ended in another state."}, "notes": ["The hull is built from a list of measured and predicted phases of these elements, in the same method. Most of those were relaxed by a learned potential and then loosely by DFT, which in a few left the potential's cell as it was.", "The energies of the metals with a U, and of O₂, F₂ and Cl₂, each have a shift that is fitted to measured formation enthalpies.", "A label such as Br1 counts that element's sites, in the structure's order.", "The formation energy is relative to bcc Cs, bcc Rb, Fe's fitted energy and solid Br₂.", "Our list of phases has no other structure of this formula, so none was compared.", "Its gap is called direct or indirect in the zone of the magnetic cell, which is twice as large as the crystal's primitive cell and folds its bands.", "In our tests on five chlorides and bromides, the gap in r²SCAN with a U was up to 1.5 eV too narrow.", "r²SCAN+U+rVV10 can choose the wrong magnetic order, or give one to a crystal that really has none."], "structure": {"cell": {"a": 6.375, "b": 6.514, "c": 11.477, "alpha": 89.46, "beta": 89.19, "gamma": 71.88}, "sites": [["Cs", "1a", 0, 0, 0], ["Rb", "1b", 0, 0, 0.5], ["Fe", "2i", 0.4921, 0.4244, 0.2556], ["Br", "2i", 0.1264, 0.6188, 0.7443], ["Br", "2i", 0.2982, 0.7962, 0.2567], ["Br", "2i", 0.4134, 0.2633, 0.428], ["Br", "2i", 0.4148, 0.2714, 0.0825]], "relaxed_in": "r²SCAN+U+rVV10 (U = 2.5 eV on Fe)", "before_relaxation": {"source": "a calculated one from the Alexandria database", "space_group": "C2/m", "cell": {"a": 11.427, "b": 7.754, "c": 11.895, "beta": 93.17}, "sites": [["Cs", "2a", 0, 0, 0], ["Rb", "2c", 0, 0, 0.5], ["Fe", "4i", 0.4344, 0, 0.743], ["Br", "4i", 0.3163, 0, 0.5747], ["Br", "4i", 0.3309, 0, 0.9089], ["Br", "8j", 0.0575, 0.2544, 0.7442]]}}, "values": {"formation_energy_eV_per_atom": -1.136, "energy_above_hull_meV_per_atom": 33, "band_gap_eV": 2.3, "gap_is_direct": false, "least_direct_gap_eV": 2.33, "density_g_per_cm3": 3.55, "volume_Å3_per_atom": 37.74, "magnetic_order": "antiferromagnetic", "kind_of_order_is_decided_in_this_method": true, "net_moment_μB_per_formula_unit": 0.0, "dimensions_of_bonding": 3, "is_polar": false, "nearest_neighbours_Å": {"Fe–Br": 2.35, "Rb–Br": 3.39, "Cs–Br": 3.55}, "neighbours": {"Cs": "8 Br at 3.55 to 3.78 Å", "Rb": "8 Br at 3.39 to 3.70 Å", "Fe": "4 Br (2 at 2.35 and 2 at 2.36 Å) [FeBr₄ tetrahedron, angles 107 to 115°]", "Br1 and Br2": "1 Fe at 2.35 to 2.36 Å, 1 Rb at 3.39 to 3.66 Å and 1 Cs at 3.55 to 3.78 Å", "Br3": "1 Fe at 2.35 Å and 2 Rb at 3.65 and 3.70 Å", "Br4": "1 Fe at 2.36 Å and 2 Cs at 3.71 and 3.75 Å"}, "lowest_mixture_of_other_formulas": [{"formula": "Cs3Fe2Br9", "space_group": "P6_3/mmc", "share_of_atoms": 0.389, "formation_energy_eV_per_atom": -1.343}, {"formula": "Rb3Fe2Br9", "space_group": "P6_3/mmc", "share_of_atoms": 0.389, "formation_energy_eV_per_atom": -1.287, "structure_is_by_analogy": true}, {"formula": "FeBr3", "space_group": "R-3", "share_of_atoms": 0.222, "formation_energy_eV_per_atom": -0.658, "structure_is_from": "the Materials Project"}], "energy_above_that_mixture_meV_per_atom": 33}, "notes_on_the_results": {"notes": ["DFT reaches this structure both by itself and after a learned potential has taken the relaxation's first steps. No distortion of lower symmetry was looked for, except any that an order of spins or orbitals brings, so the crystal may be unstable against one.", "The crystal's relaxation began in space group C2/m with 12 atoms in the primitive cell, and didn't keep that symmetry.", "Occupations of the d shells' natural orbitals, out of 1 for each spin, with U = 2.5 eV on Fe: Fe, majority 1.00 × 5 and minority 0.28, 0.27, 0.25, 0.12 × 2."]}, "run_times": {"relaxation_and_ground_state": ["The learned potential PET-OMat, first guess at the structure, which DFT may not use (12 atoms): 9 s on 4 vCPUs (AMD EPYC).", "r²SCAN+U+rVV10 single point, 9 runs (12 atoms): from 13 s (18 k-points, light settings) to 27 s (18 k-points, spin-polarised) on 4 vCPUs (Intel Xeon), summing to 3.1 min.", "r²SCAN+U+rVV10 single point, 20 runs (spin-polarised, light settings): from 5 s (24 atoms, 9 k-points) to 18 s (24 atoms, 25 k-points) on 16 vCPUs, summing to 4.0 min.", "r²SCAN+U+rVV10 relaxation, 8 runs (spin-polarised): from 9 s (12 atoms, 18 k-points, 2 steps) to 66 s (24 atoms, 64 k-points, 7 steps) on 16 vCPUs, summing to 3.8 min.", "r²SCAN+U+rVV10 single point with band energies, 2 runs (24 atoms, 64 k-points, spin-polarised): 1.7 min (bands at 44 k-points) and 2.9 min (bands at 85 k-points) on 16 vCPUs (Intel Xeon).", "Together these used 3.5 vCPU-hours."]}}